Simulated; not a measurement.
{"material": "amorphous Ta₀.₉Pr₀.₁O₂.₄ on Si", "family": "amorphous insulators on silicon, germanium and other cubic channels", "design": {"channel": "Si", "host": "Ta", "guest": "Pr", "share": 0.1, "nitrogen": 0}, "what": "band alignment of amorphous Ta₀.₉Pr₀.₁O₂.₄ and Si(001), as the mean of 10 stacks", "method": "A stack is periodic, with two abrupt interfaces on Si(001), and has no native oxide, interlayer, hydrogen or fixed charge. The insulator has just enough extra anions to take the electrons of the faces' cut bonds. The insulator was melted and quenched between the faces by the learned potential PET-MAD, with every mass set to 25 u, under restraints that keep the channel whole, its back bonds free of anions, the anions apart and the film unpolarised. Then r²SCAN relaxed it for up to about eight steps at one k-point, with the channel's inner planes held, and lined up the two sides by the potentials at their atoms. The insulator's edges are medians over 6 cells of the glass alone, which PET-MAD quenched and r²SCAN relaxed. They are from PBE0 with 1/ε∞ of exact exchange, in one snapshot of PET-MAD's zero-point and 300 K vibrations. The channel's edges are HSE06's at r²SCAN's lattice, with the valence edge raised as spin–orbit coupling raises r²SCAN's. The code is our DFT code, but for the channel's lattice and spin–orbit shift and the glass's ε∞, which are VASP's. The optical permittivity is from r²SCAN in VASP.", "check_against_measurements": {"summary": "This method failed its check, against internal photoemission from one group on 12 channels and photoemission from seven groups on silicon. Between channels, a change in the insulator's conduction edge over the channel's valence edge was 0.68 eV off (root mean square), where 0.5 was allowed and predicting no change gives 0.70. A change of insulator was 0.69 eV off for electrons, against 0.64, and 0.87 for holes, against 0.92. Without silica, both were about twice as far off as predicting no change. Against internal photoemission, the conduction edges of insulators other than silica lay 0.5 eV too low on silicon, on average, and 0.5 eV too high on germanium. Barriers for holes were 0.7 eV too high on average, and Al₂O₃'s and HfO₂'s on silicon 0.9 to 2.3 eV too high. Nine of the alloy channels weren't compared, SiGe among them. The channel's gap, which the barrier for electrons subtracts, is unchecked, as are the density, the permittivity and the bonds.", "properties": {}}, "known_limit": "Where our DFT code holds a lanthanide's 4f shell in the core, it uses pslibrary's PAW files with an added f projector. That projector was set by agreement with VASP, so a repeat in VASP isn't wholly independent.", "caveats": ["The potential feels no long-range field, and it sets where the ions near the interface end up, and so the interface's dipole. Melting eight pairs again in r²SCAN moved their mean barriers by up to 0.7 eV, and the standard errors leave that out.", "A stack has a gap if r²SCAN gives it over 0.3 eV at its one k-point. The others are averaged in, and the mean is unsound if they are the majority.", "The learned potential treated Pr as La. DFT has Pr with its 4f shell in the core, so the edges leave out any 4f levels.", "By our own rule, a cell is partly crystallised if its cations' strongest Bragg peak is over half a perfect crystal's. Glassy ones have 0.15 to 0.4 of it, and some lie between.", "The hybrid's gaps of these glasses can miss those of real films by about 2 eV either way. Silica's is 9.9 eV against a measured 8.9 (Afanas'ev and Stesmans, 2000)."], "against_photoemission": "This very pair wasn't compared. In the check's Ta₂O₅ on Si, the barrier for holes is 0.53 eV above one group's measured value. This design may miss by another amount.", "percent_of_stacks_with_a_gap": 80.0, "channel_gap_ev": 1.117, "values": {"electron_barrier_ev": 0.702, "hole_barrier_ev": 3.762, "insulator_gap_ev": 5.58, "density_g_cm3": 6.926, "optical_permittivity": 3.963}, "standard_errors_of_sampling": {"electron_barrier_ev": 0.121, "hole_barrier_ev": 0.12, "insulator_gap_ev": 0.062, "density_g_cm3": 0.088, "optical_permittivity": 0.058}, "standard_deviation_between_stacks_ev": 0.349, "with_the_glass_edges_from": {"r2scan": {"electron_barrier_ev": 0.024, "hole_barrier_ev": 2.824}, "hse06": {"electron_barrier_ev": 0.409, "hole_barrier_ev": 3.505}, "dielectric_dependent_pbe0_at_rest": {"electron_barrier_ev": 0.805, "hole_barrier_ev": 3.908}}, "partly_crystallised_but_counted_with_the_rest": {"stacks": "0 of 10", "cells_of_the_glass": "0 of 6"}, "definitions": "The barrier for holes is the channel's valence edge less the insulator's, and that for electrons is the insulator's conduction edge less the channel's. By our own rule, the glass's valence edge passes over one filled level for every 20 anions, which in oxides usually puts it 0.2 to 0.7 eV under the highest, and with nitrogen can put it further. Its conduction edge passes over up to as many empty levels that are spread over fewer than ten atoms.", "run_times": ["r²SCAN and HSE06 on the channel's crystal in our DFT code (8 atoms): 26 s on 16 vCPUs (Intel Xeon).", "melt, quench and vibrations of the glass with PET-MAD, 6 runs (102 atoms): 1,433 to 1,548 s each on 4 vCPUs (AMD EPYC).", "r²SCAN relaxation of the glass in our DFT code, 6 runs (102 atoms): 159 to 474 s each on 16 vCPUs (AMD EPYC, Intel Xeon).", "levels of the glass in our DFT code, once with HSE06 and twice with dielectric-dependent PBE0, 6 runs (102 atoms): 271 to 498 s each on 16 vCPUs (AMD EPYC).", "melt and quench of the insulator on the channel with PET-MAD, 10 runs (206 atoms): 801 to 2,686 s each on 16 vCPUs (AMD EPYC, Intel Xeon).", "r²SCAN relaxation of the stack in our DFT code, 10 runs (206 atoms): 168 to 397 s each on 16 vCPUs (Intel Xeon)."]}